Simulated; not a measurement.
{"formula": "SbXe2F9", "space_group": "Cc", "property": "orbital make-up of the electronic states", "method": {"name": "r²SCAN+rVV10, with Löwdin's projections of the states", "program": "our DFT code", "known_error": "In our tests on 61 crystals, our DFT code and VASP agreed within 0.05 eV on a centre and 1 point on a share nine times in ten, but another choice of orbitals often changes a share by 10 to 60% of itself, and typically moves a centre by 0.1 eV, or by 0.3 for an early metal's d and 0.7 for a metal's p."}, "notes": ["Our DFT code projects the states on free atoms' orbitals, made orthogonal by Löwdin's method, and our own script averages over energy, so counts and shares are approximate.", "A shell's centre is the mean energy of the middle 80% of its filled states, over all its element's atoms, and its marks are the means around their 10% and 90% points. Its count includes its share of the bonds, so a formally empty shell has one too.", "What a shell has below the lowest energy that is counted, as in the 2s bands of N, O and F, is left out, so its count can be short.", "Energies are from the valence-band top, and states are counted down to −12 eV, or −17 for Sb 5s. A shell may have gaps between its marks, so its centre is a mean and needn't be a level. Weight in a distant band can pull a mark far out, and the centre too.", "The shares of the highest filled and the lowest empty state are means over any states that are degenerate with them. Those within 0.3 eV can differ, since a flatter band nearby can outweigh that state.", "The rest of the states lies in shells that aren't named, such as most elements' outer s, or in no orbital, as between the atoms.", "These states are calculated without spin–orbit coupling, which would split Sb 5p and Xe 5p.", "The remaining notes are on the crystal's structure and ground state.", "In a crystal of molecules, the gap in r²SCAN+rVV10 was typically 35 to 45% narrower than by G₀W₀ in our tests.", "With spin–orbit coupling a gap in r²SCAN+rVV10 is usually too narrow, so it needn't be nearer the real one than the gap without."], "structure": {"cell": {"a": 14.197, "b": 8.089, "c": 9.732, "beta": 130.21}, "sites": [["Sb", "4a", 0, 0.1249, 0], ["Xe", "4a", 0.1724, 0.4174, 0.5299], ["Xe", "4a", 0.3054, 0.0954, 0.9556], ["F", "4a", 0.0349, 0.1041, 0.5516], ["F", "4a", 0.0674, 0.1642, 0.2399], ["F", "4a", 0.0891, 0.461, 0.8068], ["F", "4a", 0.1602, 0.158, 0.0769], ["F", "4a", 0.2825, 0.2935, 0.7877], ["F", "4a", 0.3354, 0.0796, 0.6153], ["F", "4a", 0.3404, 0.3989, 0.4255], ["F", "4a", 0.4355, 0.4099, 0.2613], ["F", "4a", 0.4691, 0.1453, 0.4492]], "relaxed_in": "r²SCAN+rVV10", "starting_structure": "a calculated one from the Materials Project"}, "values": {"filled_shells": {"Sb 5s": {"electrons_per_atom": 0.6, "centre_eV": -7.06, "lower_mark_eV": -7.1, "upper_mark_eV": -7.0}, "Sb 5p": {"electrons_per_atom": 0.8, "centre_eV": -3.92, "lower_mark_eV": -4.2, "upper_mark_eV": -2.5}, "Xe 5p": {"electrons_per_atom": 4.6, "centre_eV": -1.84, "lower_mark_eV": -5.3, "upper_mark_eV": -0.1}, "F 2p": {"electrons_per_atom": 5.5, "centre_eV": -2.18, "lower_mark_eV": -4.6, "upper_mark_eV": -0.7}}, "shares_within_0.3_eV_of_the_valence_band_top_percent": {"Xe 5p": 57, "F 2p": 42, "the rest": 1}, "shares_within_0.3_eV_of_the_conduction_band_bottom_percent": {"Xe 5p": 62, "F 2p": 30, "the rest": 8}, "shares_of_the_highest_filled_state_percent": {"Xe 5p": 56, "F 2p": 43, "the rest": 1}, "shares_of_the_lowest_empty_state_percent": {"Xe 5p": 63, "F 2p": 29, "the rest": 8}}, "ground_state": {"method": "r²SCAN+rVV10", "program": "our DFT code", "energy_above_hull_meV_per_atom": 0, "magnetic_order": "none"}, "run_times": {"this_property": ["Our DFT code, r²SCAN+rVV10 single point with density of states (24 atoms, 4×4×4 k-mesh, 9×9×9 k-mesh for the density of states): 2.9 min on 16 vCPUs (AMD EPYC)."]}}